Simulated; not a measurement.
{"formula": "SrAl2GeO6", "space_group": "C2/c", "property": "point defect", "of": {"defect": "Ni on Al's site"}, "method": {"name": "HSE06 supercell at one k-point, with the atoms held where r²SCAN left them after a search in PBEsol, and corrected for its size", "program": "VASP 6.6.1, with our DFT code for the band gap and the permittivities, and pydefect 0.10.1 for the correction", "known_error": "Twelve levels of V to Ni in five semiconductors, none an oxide or halide, lay 0.2 eV too near the valence band on average and up to 0.75."}, "notes": ["Charges from +1 to −3 were calculated, in a supercell of 80 atoms whose images lie 10.2 Å apart. There, at one mean-value k-point, away from Γ, VASP relaxed 27 defect structures with PBEsol, and then, with r²SCAN, the best at each charge that the defect held. A relaxation stops, often at its first step in the second functional, once it is predicted to gain under 4 meV more in the first or 8 meV in the second, and that gain is counted. One that runs out of steps may have up to 50 meV left. The size correction (after Kumagai and Oba) uses a static permittivity of 6.3 to 8.3 by axis.", "VASP then ran HSE06 on five of the defect's structures and on the perfect cell, with the atoms held. Those are the states that were stable in r²SCAN or might become so, with any other spin that lay lowest in PBEsol but that neither of the two could hold, and the hybrid hasn't tested any other charge. The valence-band top is the perfect cell's highest level, moved by r²SCAN's step from its k-point to the true top, and the gap of 5.6 eV is HSE06's by our DFT code.", "Where Ni has a partly filled d or f shell, its levels are less sure, since its structures and spins come from semilocal functionals, and a hybrid too can misplace such a shell.", "Only the nearest neighbours are listed, so longer bonds may be left out.", "The remaining notes are on the crystal's structure and ground state.", "The gap in r²SCAN is typically 20 to 30% too narrow, by our tests."], "caution": "Some of these results are doubtful; see the notes after them.", "values": {"host_band_gap_eV": 5.61, "stable_charges": [1, 0, -1], "transition_levels": [{"charges": "+1/0", "above_valence_band_eV": 0.19, "below_conduction_band_eV": 5.43}, {"charges": "0/-1", "above_valence_band_eV": 2.61, "below_conduction_band_eV": 3.0}]}, "structure": {"cell": {"a": 9.625, "b": 10.931, "c": 5.618, "beta": 110.07}, "sites": [["Sr", "4e", 0, 0.1542, 0.25], ["Al", "8f", 0.2362, 0.08, 0.8419], ["Ge", "4e", 0, 0.6947, 0.25], ["O", "8f", 0.0779, 0.3739, 0.0439], ["O", "8f", 0.1354, 0.2117, 0.698], ["O", "8f", 0.179, 0.0229, 0.0849]], "relaxed_in": "r²SCAN", "starting_structure": "a calculated one from the Alexandria database"}, "ground_state": {"method": "r²SCAN", "program": "our DFT code", "energy_above_hull_meV_per_atom": 60, "magnetic_order": "none"}, "notes_on_the_results": {"notes": ["As the Fermi level rises through the gap, the defect's charge goes from +1 to 0, then −1. (+1/0) lies 0.19 eV above the valence-band top and 5.43 eV below the conduction-band bottom. (0/−1) lies 2.61 eV above the valence-band top and 3.00 eV below the conduction-band bottom.", "Counting from the valence-band top, the study from r²SCAN's energies, in the same gap, has (+1/0) at 0.91 eV; (0/−1) at 3.02 eV; (−1/−2) at 5.61 eV.", "At a charge of −1, with two unpaired electrons and 90% of the atoms' spin on one Ni, it has 4 O at 1.89 to 1.97 Å, where Al had 4 O at 1.76 Å. At a charge of 0, with three unpaired electrons and 72% of the atoms' spin on one Ni, it has 4 O at 1.83 to 1.86 Å, where Al had 4 O at 1.76 Å. At a charge of +1, with four unpaired electrons and 56% of the atoms' spin on one Ni, it has 4 O at 1.78 to 1.81 Å, where Al had 4 O at 1.76 Å.", "HSE06 often makes so wide a gap too narrow, by a few tenths of an eV or, in the widest, by over 2 eV, so levels may lie further from one edge or both than is given, and one just inside the true gap may be missed."]}, "run_times": {"this_property": ["Our DFT code, r²SCAN single point (20 atoms, 36 k-points): 25 s on 4 vCPUs (Intel Xeon).", "Our DFT code, HSE06 single point (20 atoms, 24 k-points): 62 s on 16 vCPUs (Intel Xeon).", "Our DFT code, r²SCAN single point with band energies (20 atoms, 75 k-points, bands at 4 k-points): 32 s on 4 vCPUs (Intel Xeon).", "Our DFT code, r²SCAN DFPT Γ-point phonons, permittivity and Born charges with their ground state (20 atoms, 36 k-points, further k-points of its own for the field's response): 82 s on 16 vCPUs (Intel Xeon).", "pydefect, finite-size charge corrections, 31 runs: 2 to 4 s each on 4 vCPUs, summing to 78 s.", "Its runs, timed or not, include those on the perfect crystal, and the semilocal search for the defect's structures."]}}